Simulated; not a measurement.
{"material": "amorphous C₇₈H₂₂ at 1.973 g/cm³", "family": "covalent amorphous films", "design": {"base": "C", "second": "H", "second_percent": 22, "third": null, "third_percent": 0, "fourth": null, "fourth_percent": 0, "packing": 66}, "nominal_atomic_percent": {"C": 78.0, "H": 22.0}, "method": "One cell of this glass, which learned potentials quenched from the melt and DFT then relaxed. One cell's values scatter about the glass's. Springs hindered gas molecules from forming while it was hot, and where there is Si they also hinder any O from bonding to C or H. The density is an input. So fast a quench leaves far more dangling bonds than a real film has, and the composition may really crystallise or unmix. VASP then calculated the cells in r²SCAN+rVV10 at one k-point, without spin. A cell counts as relaxed if no force is over 0.15 eV/Å. A learned potential proposes how the ions follow a strain or a field, and directions in which it slides are pinned. That can leave one cell's modulus a fifth too high. The moduli are Voigt's averages, an upper bound. Neighbours are counted within 0.4 Å of the sum of their covalent radii but not across four-membered rings, and their means are over the atoms other than hydrogen. The mean bond length averages each kind of bond's median, and leaves out bonds to hydrogen. The formation energy is from the elements' crystals and molecules, whose runs had their own cutoff and k-meshes, with no correction. The electrons' responses are plain r²SCAN's. The spectrum is of independent electrons on a finer mesh, with the empty bands raised by HSE06's shift. The index is at 633 nm, from ε∞ in a finite field, with that spectrum's dispersion. A defect's absorption can pull a cell's index below √ε∞.", "check_against_measurements": {"summary": "Against measurements on deposited films, at their measured densities, this method's mean error, and its root-mean-square error in a change, were: Young's modulus 15% high and 31% (9 cases, and 4 with no value); index 31% high and 76% (10 cases, and 7 with no value); dielectric constant κ 4% low and 23% (13 cases, and 1 with no value). Over amorphous materials of all sorts, they were 1% high and 2% for 50 bond lengths, and 1% high and 13% for 53 coordination numbers. The index did no better than predicting no change. No formation energy or thermal conductivity was compared.", "properties": {"Young's modulus": {"bar": "missed, with an error in a change of 31%, against a bar of 22% and 143% for predicting no change", "least_change_taken_as_resolved": "37%"}, "dielectric constant κ": {"bar": "missed, with an error in a change of 23%, against a bar of 15% and 40% for predicting no change", "least_change_taken_as_resolved": "27%"}, "mean bond length": {"bar": "missed, with an error in a change of 2.7% among films, against a bar of 2% and 22% for predicting no change", "least_change_taken_as_resolved": "4%"}, "mean coordination number": {"bar": "missed, with an error in a change of 13% (15% among films), against a bar of 10% and 69% for predicting no change", "least_change_taken_as_resolved": "17%"}}, "failed": {"refractive index": "an error in a change of 76%, against a bar of 3.5% and 18% for predicting no change"}}, "atoms_in_the_cell": {"C": 93, "H": 26}, "density_g_per_cm3": 1.973, "youngs_modulus_gpa": 176.576, "mean_coordination": 3.161, "mean_bond_length_angstrom": 1.448, "formation_energy_ev_per_atom": 0.382, "pressure_gpa": 3.375, "bulk_modulus_gpa": 128.965, "shear_modulus_gpa": 69.419, "failures": [], "structure_from_the_learned_potential": {"cubic_cell_side_angstrom": 9.872, "positions_angstrom": {"C": [[9.356, 8.055, 0.948], [9.423, 3.544, 5.823], [1.324, 6.033, 5.124], [3.542, 2.548, 8.361], [1.725, 2.385, 6.754], [7.49, 6.205, 5.731], [9.187, 4.117, 3.408], [0.615, 0.883, 4.97], [1.063, 1.065, 6.347], [2.747, 7.563, 2.802], [7.596, 9.637, 7.982], [3.228, 6.312, 2.141], [7.375, 7.148, 1.771], [5.972, 1.115, 6.133], [4.694, 9.809, 0.447], [2.893, 9.623, 8.687], [0.704, 9.127, 3.119], [8.505, 3.56, 8.495], [2.498, 2.727, 3.822], [1.099, 2.812, 9.032], [4.489, 4.296, 2.835], [1.377, 8.074, 2.453], [0.421, 5.732, 9.739], [8.484, 6.924, 0.946], [7.048, 9.728, 9.379], [4.925, 2.359, 4.317], [2.759, 2.642, 2.402], [6.618, 7.343, 5.366], [5.747, 1.217, 4.818], [7.602, 3.263, 7.509], [7.88, 8.221, 7.421], [2.377, 0.533, 1.152], [3.488, 2.433, 4.731], [9.872, 3.253, 4.41], [5.474, 2.23, 6.94], [1.532, 9.65, 8.439], [3.373, 0.026, 0.148], [2.05, 1.985, 1.312], [9.264, 5.556, 3.718], [9.864, 1.789, 4.116], [0.919, 9.836, 7.155], [6.334, 9.719, 6.947], [3.123, 2.404, 6.084], [3.544, 5.093, 0.03], [9.168, 7.76, 6.821], [9.282, 1.327, 2.921], [5.178, 8.782, 4.18], [7.027, 8.557, 6.182], [7.122, 4.913, 5.764], [7.82, 0.265, 0.703], [2.125, 2.473, 8.205], [4.088, 2.351, 7.074], [8.473, 2.178, 2.13], [0.439, 3.297, 6.797], [5.201, 9.476, 7.929], [6.309, 2.832, 7.887], [7.929, 3.645, 6.079], [5.861, 2.712, 9.257], [5.402, 3.364, 3.542], [4.394, 2.82, 9.441], [8.527, 4.338, 0.968], [1.146, 8.425, 5.396], [5.676, 9.618, 9.296], [7.627, 1.634, 1.142], [5.58, 6.422, 3.221], [3.874, 8.866, 4.423], [1.375, 6.491, 0.576], [9.577, 0.023, 2.444], [2.704, 5.979, 0.924], [6.476, 6.213, 2.188], [0.349, 8.594, 6.586], [3.872, 9.434, 7.655], [0.808, 7.604, 1.286], [6.948, 2.639, 0.288], [8.029, 3.543, 9.817], [3.672, 3.509, 1.939], [8.907, 9.381, 1.295], [1.355, 2.867, 0.547], [5.819, 7.439, 4.275], [0.928, 9.472, 4.478], [3.841, 3.728, 0.547], [4.386, 5.645, 2.808], [3.107, 7.59, 4.302], [8.665, 3.626, 2.24], [1.479, 3.668, 4.309], [2.0, 4.861, 4.723], [0.616, 5.107, 8.428], [1.889, 7.302, 5.086], [9.759, 5.996, 5.074], [0.112, 3.647, 8.225], [9.027, 5.674, 0.557], [6.048, 0.099, 3.869], [8.897, 6.636, 5.916]], "H": [[5.015, 0.16, 1.451], [0.019, 5.706, 7.733], [4.498, 5.626, 9.741], [6.467, 3.435, 3.344], [1.637, 5.183, 8.067], [0.847, 9.392, 9.235], [5.874, 0.45, 2.855], [7.3, 8.122, 2.226], [8.398, 0.468, 7.761], [7.733, 9.114, 5.553], [0.063, 6.035, 2.993], [3.074, 4.917, 4.68], [8.297, 6.011, 3.537], [3.361, 9.823, 4.423], [3.531, 9.325, 6.635], [7.495, 2.885, 5.422], [6.359, 5.316, 1.589], [1.084, 3.783, 1.055], [3.796, 6.783, 4.505], [1.448, 0.024, 0.96], [6.071, 4.698, 5.601], [3.412, 8.305, 2.331], [3.131, 4.992, 8.902], [2.726, 0.24, 2.137], [7.389, 7.461, 8.032], [7.101, 9.693, 3.896]]}}, "structure_relaxed_by_dft": {"cubic_cell_side_angstrom": 9.872, "positions_angstrom": {"C": [[9.39, 8.077, 0.908], [9.428, 3.542, 5.824], [1.331, 6.012, 5.143], [3.533, 2.537, 8.368], [1.713, 2.375, 6.764], [7.48, 6.197, 5.712], [9.174, 4.129, 3.405], [0.544, 0.879, 4.995], [1.047, 1.05, 6.362], [2.744, 7.565, 2.812], [7.592, 9.631, 7.973], [3.221, 6.321, 2.14], [7.451, 7.132, 1.82], [5.975, 1.121, 6.126], [4.686, 9.828, 0.458], [2.876, 9.624, 8.706], [0.691, 9.129, 3.116], [8.513, 3.558, 8.476], [2.498, 2.704, 3.815], [1.069, 2.811, 9.041], [4.502, 4.304, 2.82], [1.383, 8.084, 2.445], [0.446, 5.726, 9.721], [8.552, 6.921, 0.99], [7.043, 9.727, 9.379], [4.937, 2.375, 4.312], [2.729, 2.66, 2.403], [6.605, 7.331, 5.356], [5.754, 1.221, 4.803], [7.622, 3.221, 7.494], [7.873, 8.202, 7.431], [2.359, 0.559, 1.16], [3.504, 2.445, 4.722], [9.868, 3.256, 4.411], [5.466, 2.232, 6.934], [1.513, 9.651, 8.462], [3.359, 0.043, 0.164], [2.014, 2.02, 1.308], [9.3, 5.563, 3.697], [9.823, 1.785, 4.138], [0.897, 9.823, 7.177], [6.333, 9.724, 6.956], [3.12, 2.408, 6.082], [3.578, 5.107, 0.032], [9.162, 7.733, 6.834], [9.253, 1.331, 2.918], [5.17, 8.782, 4.168], [7.019, 8.539, 6.184], [7.116, 4.9, 5.773], [7.825, 0.271, 0.685], [2.119, 2.482, 8.223], [4.079, 2.336, 7.08], [8.449, 2.177, 2.136], [0.446, 3.298, 6.793], [5.188, 9.491, 7.943], [6.31, 2.822, 7.88], [7.934, 3.634, 6.065], [5.86, 2.704, 9.248], [5.422, 3.371, 3.52], [4.397, 2.794, 9.441], [8.534, 4.338, 0.967], [1.11, 8.411, 5.381], [5.66, 9.64, 9.304], [7.603, 1.628, 1.138], [5.585, 6.427, 3.18], [3.869, 8.862, 4.45], [1.39, 6.505, 0.544], [9.566, 0.03, 2.431], [2.719, 5.99, 0.908], [6.49, 6.216, 2.162], [0.344, 8.574, 6.596], [3.855, 9.447, 7.672], [0.832, 7.631, 1.264], [6.954, 2.636, 0.272], [8.038, 3.546, 9.798], [3.68, 3.504, 1.933], [8.925, 9.401, 1.266], [1.276, 2.879, 0.554], [5.82, 7.443, 4.249], [0.877, 9.45, 4.484], [3.875, 3.713, 0.542], [4.38, 5.655, 2.794], [3.106, 7.581, 4.319], [8.616, 3.642, 2.252], [1.474, 3.646, 4.314], [2.009, 4.838, 4.746], [0.655, 5.091, 8.411], [1.873, 7.283, 5.081], [9.754, 5.991, 5.071], [0.115, 3.66, 8.212], [9.076, 5.657, 0.588], [6.045, 0.1, 3.857], [8.888, 6.622, 5.912]], "H": [[5.016, 0.222, 1.454], [0.087, 5.742, 7.729], [4.541, 5.643, 9.795], [6.484, 3.404, 3.296], [1.687, 5.15, 8.069], [0.821, 9.464, 9.277], [5.877, 0.447, 2.838], [7.369, 8.111, 2.278], [8.395, 0.47, 7.764], [7.733, 9.09, 5.551], [0.157, 6.013, 3.0], [3.086, 4.899, 4.716], [8.357, 6.063, 3.477], [3.343, 9.815, 4.481], [3.509, 9.359, 6.649], [7.515, 2.886, 5.372], [6.358, 5.349, 1.52], [1.0, 3.796, 1.07], [3.791, 6.76, 4.517], [1.424, 0.052, 0.966], [6.057, 4.679, 5.652], [3.425, 8.318, 2.371], [3.205, 5.026, 8.887], [2.705, 0.27, 2.155], [7.376, 7.452, 8.059], [7.103, 9.694, 3.884]]}}, "run_times": ["melt and quenches on learned NEPs in LAMMPS, and an anneal on PET-MAD-S 1.6, 6 runs (118 to 119 atoms): 5,817 to 6,933 s each on 4 vCPUs (AMD EPYC).", "r²SCAN+rVV10 relaxation in VASP, 5 runs (118 to 119 atoms): 327 to 442 s each on 16 vCPUs (AMD EPYC).", "a step, with no result, 3 runs: 33 to 82 s each on 16 vCPUs (AMD EPYC, Intel Xeon).", "r²SCAN+rVV10 elastic constants in VASP, 5 runs (118 to 119 atoms): 574 to 1,176 s each on 16 vCPUs (AMD EPYC, Intel Xeon).", "HSE06 levels in VASP, 3 runs (118 atoms): 53 to 118 s each on 16 vCPUs (AMD EPYC).", "r²SCAN optical spectrum in VASP, 3 runs (118 atoms): 353 to 393 s each on 16 vCPUs (AMD EPYC)."]}